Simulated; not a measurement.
{"formula": "Ba2CaPd3O6", "space_group": "Fmmm", "property": "point defect", "of": {"defect": "Ca on Pd's site", "site": ["Pd", "16n", 0.1584, 0, 0.1516]}, "method": {"name": "HSE06 supercell at one k-point, with the atoms held where r²SCAN left them after a search in PBEsol, and corrected for its size", "program": "VASP 6.6.1, with our DFT code for the band gap and the permittivities, and pydefect 0.10.1 for the correction"}, "notes": ["An electron that might trap itself beside it wasn't sought.", "The remaining notes are on the crystal's structure and ground state.", "In our tests on compounds of Rh, Ir, Pd, Pt or Au with oxygen or a halogen, the gap in r²SCAN was typically 30 to 50% narrower than HSE06's, which may itself be too wide."], "caution": "Some of these results are doubtful; see the notes after them.", "structure": {"cell": {"a": 8.768, "b": 11.472, "c": 15.015}, "sites": [["Ba", "8f", 0.25, 0.25, 0.25], ["Ba", "8h", 0, 0.2319, 0], ["Ca", "8i", 0, 0, 0.3291], ["Pd", "8g", 0.3257, 0, 0], ["Pd", "16n", 0.1584, 0, 0.1516], ["O", "16m", 0, 0.1175, 0.1947], ["O", "32p", 0.1875, 0.1171, 0.3986]], "relaxed_in": "r²SCAN", "starting_structure": "a measured one from the Crystallography Open Database"}, "values": {"stable_charges": null, "transition_levels": null}, "ground_state": {"method": "r²SCAN", "program": "our DFT code", "energy_above_hull_meV_per_atom": 0, "magnetic_order": "none"}, "notes_on_the_results": {"notes": ["Charges from +2 to −2 were calculated, in a supercell of 96 atoms whose images lie 11.5 Å apart. There, at one mean-value k-point, away from Γ, VASP relaxed 16 defect structures with PBEsol, and then, with r²SCAN, the best at each charge that the defect held. A relaxation stops, often at its first step in the second functional, once it is predicted to gain under 4 meV more in the first or 8 meV in the second, and that gain is counted. One that runs out of steps may have up to 50 meV left. The size correction (after Kumagai and Oba) uses a static permittivity of 12 to 67 by axis. Of two sites it is on the one that is lowest at a charge of 0, by 0.07 eV in PBEsol. Its other charges were started only there, and on another site its levels may differ.", "VASP then ran HSE06 on three of the defect's structures and on the perfect cell, with the atoms held. Those are the states that were stable in r²SCAN or might become so, and the hybrid hasn't tested any other charge. The valence-band top is the perfect cell's highest level, moved by r²SCAN's step from its k-point to the true top, and the gap of 3.1 eV is HSE06's by our DFT code.", "Its levels in HSE06 aren't settled, since not every run finished soundly.", "Counting from the valence-band top, the study from r²SCAN's energies, in the same gap, has (+1/0) at 0.26 eV. That study's energy at a charge of +1 isn't plain r²SCAN's, whose self-interaction tends to spread a carrier. The trapped hole's energy is taken from its orbital, as calculated in the same structure without that carrier. Not all of that study's levels are settled.", "These further numbers aren't settled. A state at a charge of +1 isn't counted, since some of the charge is in a band. If it is counted, then by HSE06's own states, at +1 and 0, (+1/0) lies 0.14 eV above the valence-band top. The energy of so spread a hole depends on the cell. At its one k-point, the perfect crystal's highest filled level lies 0.02 eV below the valence-band top, and the hole gains up to 0.09 eV by exchange with itself."], "on_the_method": {"known_error": "This sort of defect wasn't checked systematically, but donors' levels deeper than 0.1 eV were 0.3 eV from measured ones on average, and anion vacancies' 0.5 eV."}}, "run_times": {"this_property": ["Our DFT code, r²SCAN single point (24 atoms, 32 k-points): 20 s on 4 vCPUs (Intel Xeon).", "Our DFT code, HSE06 single point with band energies (24 atoms, 32 k-points, bands at 5 k-points): 2.7 min on 16 vCPUs (AMD EPYC).", "Our DFT code, r²SCAN single point with band energies (24 atoms, 63 k-points, bands at 4 k-points): 27 s on 4 vCPUs (Intel Xeon).", "Our DFT code, r²SCAN DFPT Γ-point phonons, permittivity and Born charges with their ground state (24 atoms, 45 k-points, further k-points of its own for the field's response): 1.9 min on 16 vCPUs (AMD EPYC).", "Our DFT code, r²SCAN DFPT Γ-point phonons with their ground state (24 atoms, 189 k-points): 3.7 min on 16 vCPUs (AMD EPYC).", "pydefect, finite-size charge corrections, 18 runs: 2 to 6 s each on 4 vCPUs, summing to 46 s.", "Its runs, timed or not, include those on the perfect crystal, and the semilocal search for the defect's structures."]}}